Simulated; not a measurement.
{"series": "On GaN(0001), with three F for every four top Ga atoms, a reagent hands one CH₃ to one Ga atom, and leaves with one of the surface's halogen atoms", "what_changes": "the reagent", "about": "These values are gathered from the members' own records, and the series may have further members that aren't given here. A pair of members is compared in the methods that have both. The methods disagree on it if two put it in opposite orders, each by more than any stated margin, and it's otherwise too close to tell if one is within that margin. Signs are counted likewise. A percentage is null where the mean size is within the margin. Agreement between methods doesn't show that they're right.", "quantities": [{"quantity": "the barrier from the lowest earlier minimum on the surface to the saddle, in eV", "methods_and_checks": ["A model of a step in thermal atomic layer etching. Materials and reagents are varied systematically, so this pair needn't be a known or workable etch. A star marks what is bound to the surface. Each gas is the one written molecule, though some would condense or form dimers, as those of Al and Ga do strongly. Plane-wave PAW DFT on slabs in the DFT code, with no zero-point terms. A learned potential proposed the structures, r²SCAN+rVV10 converged them, and any other method is a single point on those. This sort missed our check against the temperatures at which chlorosilanes begin to exchange Cl for F on fluoride powders, which tests only an order. Over 14 cases, the path's highest point over the free reagent in r²SCAN+rVV10 put 16 of 22 like pairs (73%) in the measured order, where the mark was 75% and chance gives 50%. No other reagent or sort of surface was tested. Si(CH₃)₄, which doesn't react, lay above SiCl₄ on 5 of the 5 fluorides that have both values, where the mark was 5 of 6. No single step's measured barrier was found. RPBE has no dispersion term, so can put a state that dispersion binds, as it does a large adsorbed molecule, far too high. The methods' agreement is therefore also counted without it. A search with twice the effort and another seed led DFT to a highest saddle or a product over 0.1 eV lower in 8 of 28 repeated cases (by up to 1.19 eV), and to another sort of outcome in 3. On bare oxides alone, it found a lower one in 4 of 7. "], "members": [{"member": "AlCl(CH₃)₂", "note": "F* + AlCl(CH₃)₂ → CH₃* + AlFCl(CH₃). Al goes to a terminal F that isn't bonded to that Ga atom. Another pose relaxed to a reacted state, so there may be an easier way. The path starts with the metal atom's site already opened, whose barrier is unknown. In r²SCAN+rVV10 this path's own products lie 2.1 eV above the saddle. Its own record lists a doubt. In the adsorbed complex the gas's Cl is on the reacting atom, and a CH₃ bridges to Ga117. In r²SCAN+rVV10 0.21 eV of the barrier (69%) is its rearrangement from there to the path's start, which undoes both bonds.", "r²SCAN+rVV10": 0.3, "HSE06-D3(BJ)": 0.29, "rev-vdW-DF2": 0.24, "RPBE": 0.21, "ωB97M-V": 0.23}, {"member": "Si(CH₃)₄", "note": "F* + Si(CH₃)₄ → CH₃* + SiF(CH₃)₃. Si goes to a bridging F that isn't bonded to that Ga atom. The path starts after a move of one of the surface's F, whose barrier is unknown. Its own record lists a doubt.", "r²SCAN+rVV10": 0.61, "HSE06-D3(BJ)": 0.61, "rev-vdW-DF2": 0.5, "RPBE": 0.47, "ωB97M-V": 0.45}], "agreement": {"margin": 0.03, "all methods but RPBE": {"on_each_member's_sign": {"agree": 2, "disagree": 0}, "on_each_pair's_order": {"agree": 1, "disagree": 0}}, "all methods": {"on_each_member's_sign": {"agree": 2, "disagree": 0}, "on_each_pair's_order": {"agree": 1, "disagree": 0}}, "HSE06-D3(BJ) against r²SCAN+rVV10": {"on_each_member's_sign": {"agree": 2, "disagree": 0}, "on_each_pair's_order": {"agree": 1, "disagree": 0}, "mean_difference": -0.005, "mean_absolute_difference_as_percent_of_the_mean_size": 1.1, "mean_absolute_difference_in_changes_between_members_as_percent_of_their_mean_size": 3.2}, "rev-vdW-DF2 against r²SCAN+rVV10": {"on_each_member's_sign": {"agree": 2, "disagree": 0}, "on_each_pair's_order": {"agree": 1, "disagree": 0}, "mean_difference": -0.085, "mean_absolute_difference_as_percent_of_the_mean_size": 18.7, "mean_absolute_difference_in_changes_between_members_as_percent_of_their_mean_size": 16.1}, "ωB97M-V against r²SCAN+rVV10": {"on_each_member's_sign": {"agree": 2, "disagree": 0}, "on_each_pair's_order": {"agree": 1, "disagree": 0}, "mean_difference": -0.115, "mean_absolute_difference_as_percent_of_the_mean_size": 25.3, "mean_absolute_difference_in_changes_between_members_as_percent_of_their_mean_size": 29.0}, "RPBE against r²SCAN+rVV10": {"on_each_member's_sign": {"agree": 2, "disagree": 0}, "on_each_pair's_order": {"agree": 1, "disagree": 0}, "mean_difference": -0.115, "mean_absolute_difference_as_percent_of_the_mean_size": 25.3, "mean_absolute_difference_in_changes_between_members_as_percent_of_their_mean_size": 16.1}}}, {"quantity": "the saddle's energy from the gas, in eV", "methods_and_checks": ["A model of a step in thermal atomic layer etching. Materials and reagents are varied systematically, so this pair needn't be a known or workable etch. A star marks what is bound to the surface. Each gas is the one written molecule, though some would condense or form dimers, as those of Al and Ga do strongly. Plane-wave PAW DFT on slabs in the DFT code, with no zero-point terms. A learned potential proposed the structures, r²SCAN+rVV10 converged them, and any other method is a single point on those. This sort missed our check against the temperatures at which chlorosilanes begin to exchange Cl for F on fluoride powders, which tests only an order. Over 14 cases, the path's highest point over the free reagent in r²SCAN+rVV10 put 16 of 22 like pairs (73%) in the measured order, where the mark was 75% and chance gives 50%. No other reagent or sort of surface was tested. Si(CH₃)₄, which doesn't react, lay above SiCl₄ on 5 of the 5 fluorides that have both values, where the mark was 5 of 6. No single step's measured barrier was found. RPBE has no dispersion term, so can put a state that dispersion binds, as it does a large adsorbed molecule, far too high. The methods' agreement is therefore also counted without it. A search with twice the effort and another seed led DFT to a highest saddle or a product over 0.1 eV lower in 8 of 28 repeated cases (by up to 1.19 eV), and to another sort of outcome in 3. On bare oxides alone, it found a lower one in 4 of 7. "], "members": [{"member": "AlCl(CH₃)₂", "note": "F* + AlCl(CH₃)₂ → CH₃* + AlFCl(CH₃). Al goes to a terminal F that isn't bonded to that Ga atom. Another pose relaxed to a reacted state, so there may be an easier way. The path starts with the metal atom's site already opened, whose barrier is unknown. In r²SCAN+rVV10 this path's own products lie 2.1 eV above the saddle. Its own record lists a doubt.", "r²SCAN+rVV10": -2.95, "HSE06-D3(BJ)": -3.18, "rev-vdW-DF2": -2.49, "RPBE": -1.33, "ωB97M-V": -2.94}, {"member": "Si(CH₃)₄", "note": "F* + Si(CH₃)₄ → CH₃* + SiF(CH₃)₃. Si goes to a bridging F that isn't bonded to that Ga atom. The path starts after a move of one of the surface's F, whose barrier is unknown. Its own record lists a doubt.", "r²SCAN+rVV10": -0.52, "HSE06-D3(BJ)": -0.83, "rev-vdW-DF2": -0.27, "RPBE": 0.85, "ωB97M-V": -0.52}], "agreement": {"margin": 0.03, "all methods but RPBE": {"on_each_member's_sign": {"agree": 2, "disagree": 0}, "on_each_pair's_order": {"agree": 1, "disagree": 0}}, "all methods": {"on_each_member's_sign": {"agree": 1, "disagree": 1}, "on_each_pair's_order": {"agree": 1, "disagree": 0}}, "HSE06-D3(BJ) against r²SCAN+rVV10": {"on_each_member's_sign": {"agree": 2, "disagree": 0}, "on_each_pair's_order": {"agree": 1, "disagree": 0}, "mean_difference": -0.27, "mean_absolute_difference_as_percent_of_the_mean_size": 15.6, "mean_absolute_difference_in_changes_between_members_as_percent_of_their_mean_size": 3.3}, "rev-vdW-DF2 against r²SCAN+rVV10": {"on_each_member's_sign": {"agree": 2, "disagree": 0}, "on_each_pair's_order": {"agree": 1, "disagree": 0}, "mean_difference": 0.355, "mean_absolute_difference_as_percent_of_the_mean_size": 20.5, "mean_absolute_difference_in_changes_between_members_as_percent_of_their_mean_size": 8.6}, "ωB97M-V against r²SCAN+rVV10": {"on_each_member's_sign": {"agree": 2, "disagree": 0}, "on_each_pair's_order": {"agree": 1, "disagree": 0}, "mean_difference": 0.005, "mean_absolute_difference_as_percent_of_the_mean_size": 0.3, "mean_absolute_difference_in_changes_between_members_as_percent_of_their_mean_size": 0.4}, "RPBE against r²SCAN+rVV10": {"on_each_member's_sign": {"agree": 1, "disagree": 1}, "on_each_pair's_order": {"agree": 1, "disagree": 0}, "mean_difference": 1.5, "mean_absolute_difference_as_percent_of_the_mean_size": 86.2, "mean_absolute_difference_in_changes_between_members_as_percent_of_their_mean_size": 10.3}}}, {"quantity": "the adsorption energy, in eV", "methods_and_checks": ["A model of a step in thermal atomic layer etching. Materials and reagents are varied systematically, so this pair needn't be a known or workable etch. A star marks what is bound to the surface. Each gas is the one written molecule, though some would condense or form dimers, as those of Al and Ga do strongly. Plane-wave PAW DFT on slabs in the DFT code, with no zero-point terms. A learned potential proposed the structures, r²SCAN+rVV10 converged them, and any other method is a single point on those. This sort missed our check against the temperatures at which chlorosilanes begin to exchange Cl for F on fluoride powders, which tests only an order. Over 14 cases, the path's highest point over the free reagent in r²SCAN+rVV10 put 16 of 22 like pairs (73%) in the measured order, where the mark was 75% and chance gives 50%. No other reagent or sort of surface was tested. Si(CH₃)₄, which doesn't react, lay above SiCl₄ on 5 of the 5 fluorides that have both values, where the mark was 5 of 6. No single step's measured barrier was found. RPBE has no dispersion term, so can put a state that dispersion binds, as it does a large adsorbed molecule, far too high. The methods' agreement is therefore also counted without it. A search with twice the effort and another seed led DFT to a highest saddle or a product over 0.1 eV lower in 8 of 28 repeated cases (by up to 1.19 eV), and to another sort of outcome in 3. On bare oxides alone, it found a lower one in 4 of 7. "], "members": [{"member": "AlCl(CH₃)₂", "note": "F* + AlCl(CH₃)₂ → CH₃* + AlFCl(CH₃). The gas is bound as an adduct, by its Al to the surface's F. Its own record lists a doubt.", "r²SCAN+rVV10": -3.25, "HSE06-D3(BJ)": -3.47, "rev-vdW-DF2": -2.73, "RPBE": -1.54, "ωB97M-V": -3.16}, {"member": "Si(CH₃)₄", "note": "F* + Si(CH₃)₄ → CH₃* + SiF(CH₃)₃. Its own record lists a doubt.", "r²SCAN+rVV10": -1.13, "HSE06-D3(BJ)": -1.44, "rev-vdW-DF2": -0.76, "RPBE": 0.38, "ωB97M-V": -0.97}], "agreement": {"margin": 0.03, "all methods but RPBE": {"on_each_member's_sign": {"agree": 2, "disagree": 0}, "on_each_pair's_order": {"agree": 1, "disagree": 0}}, "all methods": {"on_each_member's_sign": {"agree": 1, "disagree": 1}, "on_each_pair's_order": {"agree": 1, "disagree": 0}}, "HSE06-D3(BJ) against r²SCAN+rVV10": {"on_each_member's_sign": {"agree": 2, "disagree": 0}, "on_each_pair's_order": {"agree": 1, "disagree": 0}, "mean_difference": -0.265, "mean_absolute_difference_as_percent_of_the_mean_size": 12.1, "mean_absolute_difference_in_changes_between_members_as_percent_of_their_mean_size": 4.2}, "rev-vdW-DF2 against r²SCAN+rVV10": {"on_each_member's_sign": {"agree": 2, "disagree": 0}, "on_each_pair's_order": {"agree": 1, "disagree": 0}, "mean_difference": 0.445, "mean_absolute_difference_as_percent_of_the_mean_size": 20.3, "mean_absolute_difference_in_changes_between_members_as_percent_of_their_mean_size": 7.1}, "ωB97M-V against r²SCAN+rVV10": {"on_each_member's_sign": {"agree": 2, "disagree": 0}, "on_each_pair's_order": {"agree": 1, "disagree": 0}, "mean_difference": 0.125, "mean_absolute_difference_as_percent_of_the_mean_size": 5.7, "mean_absolute_difference_in_changes_between_members_as_percent_of_their_mean_size": 3.3}, "RPBE against r²SCAN+rVV10": {"on_each_member's_sign": {"agree": 1, "disagree": 1}, "on_each_pair's_order": {"agree": 1, "disagree": 0}, "mean_difference": 1.61, "mean_absolute_difference_as_percent_of_the_mean_size": 73.5, "mean_absolute_difference_in_changes_between_members_as_percent_of_their_mean_size": 9.4}}}, {"quantity": "the reaction energy, in eV", "methods_and_checks": ["A model of a step in thermal atomic layer etching. Materials and reagents are varied systematically, so this pair needn't be a known or workable etch. A star marks what is bound to the surface. Each gas is the one written molecule, though some would condense or form dimers, as those of Al and Ga do strongly. Plane-wave PAW DFT on slabs in the DFT code, with no zero-point terms. A learned potential proposed the structures, r²SCAN+rVV10 converged them, and any other method is a single point on those. This sort missed our check against the temperatures at which chlorosilanes begin to exchange Cl for F on fluoride powders, which tests only an order. Over 14 cases, the path's highest point over the free reagent in r²SCAN+rVV10 put 16 of 22 like pairs (73%) in the measured order, where the mark was 75% and chance gives 50%. No other reagent or sort of surface was tested. Si(CH₃)₄, which doesn't react, lay above SiCl₄ on 5 of the 5 fluorides that have both values, where the mark was 5 of 6. No single step's measured barrier was found. RPBE has no dispersion term, so can put a state that dispersion binds, as it does a large adsorbed molecule, far too high. The methods' agreement is therefore also counted without it. A search with twice the effort and another seed led DFT to a highest saddle or a product over 0.1 eV lower in 8 of 28 repeated cases (by up to 1.19 eV), and to another sort of outcome in 3. On bare oxides alone, it found a lower one in 4 of 7. "], "members": [{"member": "AlCl(CH₃)₂", "note": "F* + AlCl(CH₃)₂ → CH₃* + AlFCl(CH₃). The surface after is in the lowest form that was found with the ligand on that atom, and not the path's own. In that form, 6 of the surface's own F have gone to new sites, and that state's energy includes this, on which the methods can differ much. Its own record lists a doubt.", "r²SCAN+rVV10": -1.13, "rev-vdW-DF2": -1.19, "RPBE": -1.12, "HSE06-D3(BJ)": -1.26, "ωB97M-V": -1.15}, {"member": "Si(CH₃)₄", "note": "F* + Si(CH₃)₄ → CH₃* + SiF(CH₃)₃. The surface after is in the lowest form that was found with the ligand on that atom, and not the path's own. In that form, 6 of the surface's own F have gone to new sites, and that state's energy includes this, on which the methods can differ much. Its own record lists a doubt.", "r²SCAN+rVV10": -0.82, "rev-vdW-DF2": -0.85, "RPBE": -0.8, "HSE06-D3(BJ)": -0.94, "ωB97M-V": -0.84}], "agreement": {"margin": 0.03, "all methods but RPBE": {"on_each_member's_sign": {"agree": 2, "disagree": 0}, "on_each_pair's_order": {"agree": 1, "disagree": 0}}, "all methods": {"on_each_member's_sign": {"agree": 2, "disagree": 0}, "on_each_pair's_order": {"agree": 1, "disagree": 0}}, "rev-vdW-DF2 against r²SCAN+rVV10": {"on_each_member's_sign": {"agree": 2, "disagree": 0}, "on_each_pair's_order": {"agree": 1, "disagree": 0}, "mean_difference": -0.045, "mean_absolute_difference_as_percent_of_the_mean_size": 4.6, "mean_absolute_difference_in_changes_between_members_as_percent_of_their_mean_size": 9.7}, "HSE06-D3(BJ) against r²SCAN+rVV10": {"on_each_member's_sign": {"agree": 2, "disagree": 0}, "on_each_pair's_order": {"agree": 1, "disagree": 0}, "mean_difference": -0.125, "mean_absolute_difference_as_percent_of_the_mean_size": 12.8, "mean_absolute_difference_in_changes_between_members_as_percent_of_their_mean_size": 3.2}, "ωB97M-V against r²SCAN+rVV10": {"on_each_member's_sign": {"agree": 2, "disagree": 0}, "on_each_pair's_order": {"agree": 1, "disagree": 0}, "mean_difference": -0.02, "mean_absolute_difference_as_percent_of_the_mean_size": 2.1, "mean_absolute_difference_in_changes_between_members_as_percent_of_their_mean_size": 0.0}, "RPBE against r²SCAN+rVV10": {"on_each_member's_sign": {"agree": 2, "disagree": 0}, "on_each_pair's_order": {"agree": 1, "disagree": 0}, "mean_difference": 0.015, "mean_absolute_difference_as_percent_of_the_mean_size": 1.5, "mean_absolute_difference_in_changes_between_members_as_percent_of_their_mean_size": 3.2}}}]}